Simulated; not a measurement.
{"material": "rutile TiO₂ with 1 Zr for Ti in 8 formula units, as a (110) film at +2% biaxial strain", "wanted": "its permittivity, soft modes and gap, as a capacitor's dielectric", "series": ["rutile TiO₂ with 1 Zr for Ti in 8 formula units, as a (110) film under biaxial strain: the strain changes", "rutile TiO₂ with 1 Zr for Ti in 8 formula units, as a (hkl) film at +2% biaxial strain: the film's plane changes", "rutile TiO₂ with 1 M for Ti in 8 formula units, as a (110) film at +2% biaxial strain: M changes"], "method": "Plane-wave PAW DFT in VASP 6.6.1 (a patched build, r10 and r13), at 0 K and without spin, in a neutral periodic cell, Ti₇ZrO₁₆. It has a cutoff of 600 eV, mostly the GW potentials, a correction for Pulay stress, and 16 k-points, moved a quarter of a step off Γ. The learned potential PET-MAD searched for distortions from 33 shaken starts, and PBEsol relaxed its lowest 3 minima and went on from the lowest. Each functional relaxed the atoms and the lattice itself, and went on downhill wherever a vibration at Γ was unstable, alone or with a strain, whose stiffness was taken from the learned potential. So only distortions with this cell's period were tried. The film is a bulk cell with no surfaces, which can stretch and shear out of its plane. Its strain is counted from the stress-free cell's lattice in the same functional, with the shear that its dopants' order gives it, and is positive in tension. Force constants are by central differences: along all 69 directions in PBEsol, and along the soft and polar ones (16 in r²SCAN+rVV10 and 15 in the LDA) in the others, with PBEsol's between the rest. Optical permittivities and Born charges are by perturbation theory, which VASP doesn't have for meta-GGAs. So each permittivity that is labelled r²SCAN+rVV10 has that functional's structure and forces, but PBEsol's optical part and Born charges on that structure. For fields of 1 MV/cm, the atoms are relaxed at fixed strain under the field's forces on their zero-field Born charges, with the symmetry that the field leaves. Gaps are on a finer mesh through Γ. A hybrid's is for the r²SCAN+rVV10 structure, as PBEsol's gap there plus the hybrid's change from it on a coarse mesh. The dielectric-dependent hybrid is PBE0 with its share of exact exchange set to 1 over PBEsol's mean optical permittivity there. In the LDA the force constants and the relaxations in a field have a real-space grid twice as fine as the structure's, since the force on Zr is sensitive to it.", "definitions": "Permittivities are relative and at fixed strain, for one domain with classical ions at 0 K, and have no part from moving walls, hopping defects or carriers. a, b and c are the conventional axes of the ideal rutile structure, as this cell deforms them. Where it shears them, values along a, b and c are along the three perpendicular directions that lie nearest to them. A mean is a third of the trace. A numerical range is for every force constant being 0.1 eV/Å² stiffer or softer, and a permittivity is given as over a value where a direction that carries a dipole is too flat to resolve. The permittivity between two fields is the change in electric displacement over the change in field, each applied to the relaxed cell. An axis's soft mode is the lowest transverse vibration that gives at least a tenth of the ions' permittivity along it, or else the one that gives most. Where several give about a tenth, a slight change in the forces can change which that is. Even with no strain, a film's plane can split equal vibrations, and so their share. A negative frequency is an imaginary one. A polar distortion is one that allows a polarisation which the ions on their ideal sites wouldn't, and may be only a dopant's off-centring. Shifts are from the nearest ideal sites, less the anions' mean shift. Their polarisation has no part from the electrons, and includes that of the atoms that move around a dopant or vacancy, which isn't ferroelectricity. Space groups hold within 0.012 Å, and coordinations are Hoppe's effective ones. A cell's framework is the bonds of the cations on Ti's sites, up to 1.3 times each one's mean length. The cell counts as its phase while it keeps most of the ideal framework's bonds, gains few others, and keeps roughly its shape, so it may be tilted, distorted, or rebuilt around a dopant.", "known_errors": ["Against measurements, where the first method is judged by marks that were set beforehand. In these checks alone, a cell with any polar distortion counts as having a 1/ε of 0, since none of the measured crystals is ferroelectric.", "1/ε of rutile, anatase, SnO₂ and GeO₂ at room temperature, in r²SCAN+rVV10, PBEsol and the LDA: 7 values are off by a mean 27%, 31% and 21%, or with signs −23%, −31% and −19% (mark 20%). That misses.", "1/ε of rutile, titanates and BaZrO₃ under 50 K, in r²SCAN+rVV10, PBEsol and the LDA: 6 values are off by a mean 32%, 49% and 31%, or with signs −27%, −49% and −2.7% (mark 20%). That misses.", "1/ε between undoped oxides or their axes, in r²SCAN+rVV10, PBEsol and the LDA: 20 changes are off by 23%, 24% and 26% of their mean size (mark 50%); the sign is right in 20, 20 and 20 of 20 (mark 80%). That passes. Scored again afterwards, with each polar cell's own permittivity: 20 changes are off by 24%, 26% and 26% of their mean size; the sign is right in 20, 19 and 20 of 20.", "1/ε with doping or alloying, in rutile, perovskites and MgO, where Al in rutile has only a sign, in r²SCAN+rVV10, PBEsol and the LDA: 7 changes are off by 132%, 122% and 136% of their mean size (mark 50%); the sign is right in 8, 5 and 7 of 10 (mark 80%). That misses. Scored again afterwards, with each polar cell's own permittivity: 7 changes are off by 62%, 72% and 63% of their mean size; the sign is right in 8, 6 and 7 of 10.", "Anatase's soft mode under strain, with no measurement on strained rutile, in r²SCAN+rVV10, PBEsol and the LDA: 3 changes are off by 113%, 121% and 62% of their mean size (mark 50%); the sign is right in 3, 3 and 3 of 3 (mark 100%). That misses.", "SrTiO₃'s permittivity between ±1 MV/cm at room temperature, from a fit that is probably extrapolated, and which of two directions in rutile a field lowers more, in r²SCAN+rVV10, PBEsol and the LDA: 1 value is off by 39%, 54% and 17%, or with signs 39%, 54% and 17% (mark 30%); the sign is right in 1, 1 and 1 of 1 (mark 100%). That misses.", "Undoped oxides' soft modes at room temperature, in r²SCAN+rVV10, PBEsol and the LDA: 11 values are off by a mean 17%, 27% and 15%, or with signs −14%, −27% and −9% (mark 15%). That misses.", "Lattice constants from rutile to RuO₂, IrO₂ and SnO₂, in r²SCAN+rVV10, PBEsol and the LDA: 6 changes are off by 10%, 17% and 16% of their mean size (mark 20%); the sign is right in 6, 6 and 6 of 6 (mark 100%). That passes.", "Undoped oxides' lattice constants at room temperature, in r²SCAN+rVV10, PBEsol and the LDA: 12 values are off by a mean 0.2%, 0.3% and 1.2%, or with signs −0.2%, −0.3% and −1.2% (mark 0.5%). That passes.", "Undoped oxides' optical permittivity, which for the first method is PBEsol's on its structure, in r²SCAN+rVV10, PBEsol and the LDA: 7 values are off by a mean 15%, 16% and 15%, or with signs 15%, 16% and 15% (mark 10%). That misses.", "Undoped oxides' gaps, mostly optical ones, in HSE06, the dielectric-dependent hybrid, r²SCAN+rVV10, PBEsol and the LDA: 18 values are off by a mean 8%, 6%, 29%, 42% and 40%, or with signs −2.6%, 3.0%, −29%, −42% and −40% (mark 10%); 11 changes are off by 38%, 20%, 38%, 48% and 43% of their mean size (mark 50%); the sign is right in 10, 11, 10, 9 and 10 of 11 (mark 80%). That passes.", "Undoped rutile TiO₂ is much too soft here. Its permittivity in r²SCAN+rVV10 is about 270 along a and 440 along c, against a measured 90 and 167 at room temperature, and 115 and 251 at 4 K (Samara and Peercy). So it probably turns polar too readily with strain or dopants. In PBEsol even the stress-free crystal distorts, by its vibration at (½, ½, ¼), which the real one doesn't.", "A ferroelectric cell's permittivity is that of one frozen domain. So a dopant or strain that makes it more polar can lower it here, and yet raise it at room temperature, by bringing the Curie point nearer. No such permittivity has a check against measurements.", "A finer k-mesh moved a soft mode's force constant by up to 0.1 eV/Å² in rutile, anatase and SrTiO₃, which is about 3% of a permittivity of 100, and 30% of one of 1,000. Equivalent axes can differ by as much. Four cases were repeated whole on finer meshes, which moved their gaps by under 1%.", "In the first 63 repeats in Quantum ESPRESSO, with other potentials, PBEsol's 1/ε differed by a median 3%. Soft crystals differed more: KTaO₃'s permittivity was about 330 here and 2,500 there, and BaO's 109 and 75.", "A doped cell is one arrangement, and not an average over them. So the arrangement, and the cell's shape, can decide the sign of a change, and of a trend with the share.", "The learned potential slightly favours polar forms. Of the first 135 cells that were searched again from another seed, two ended lower, by 1 and 4 meV per formula unit. "], "doubts": ["Some of these results are doubtful; see the notes after them."], "static_permittivity_normal_to_the_film": {"PBEsol": 99.9}, "principal_static_permittivities": {"PBEsol": [88.8, 99.9, 289]}, "normal to the film": {"static_permittivity's_numerical_range": {"PBEsol": [96.7, 103]}, "permittivity_between_fields_of_±1_MV_per_cm": {"PBEsol": 96.2}, "polarisation_gained_in_each_field_uC_per_cm2": {"PBEsol": [8.43, 8.43]}, "energy_stored_in_each_field_J_per_cm3": {"PBEsol": [4.14, 4.14]}}, "its_share_of_the_ions'_permittivity": {"PBEsol": [0.25, 0.25, 0.38]}, "the_cell's_lowest_and_highest_optical_vibration_per_cm": {"PBEsol": [54, 792]}, "gap_eV": {"PBEsol": 2.09, "HSE06": 3.59, "dielectric-dependent hybrid": 3.34}, "dielectric-dependent_hybrid's_share_of_exact_exchange": 0.144, "space_group": {"r²SCAN+rVV10": "Cm, with a polar distortion", "PBEsol": "Cm, with a polar distortion", "LDA": "Cm, with a polar distortion"}, "a_b_c_A": {"PBEsol": [4.657, 4.657, 3.04]}, "angles_deg": {"PBEsol": [90.0, 90.0, 92.5]}, "volume_per_formula_unit_A3": {"PBEsol": 32.94}, "polarisation_of_the_ions'_shifts_by_formal_charges_uC_per_cm2": {"PBEsol": 10.6}, "as_a_film": {"energy_over_the_stress-free_cell_meV_per_formula_unit": {"PBEsol": 28.1}}, "notes_on_the_results": {"doubts": ["The functionals differ more than twofold on the polarisation of its ions' shifts, so their static permittivities are for different states.", "The dopants have one of several orientations to the film, the same at every strain. In the stress-free cell, PBEsol's permittivity is 223 normal to this plane, and 166 to 223 over the planes that are equivalent without dopants or distortions.", "In r²SCAN+rVV10, PBEsol and the LDA the cell is polar, so its permittivity may be a frozen ferroelectric's, and far from that at room temperature.", "In r²SCAN+rVV10 and the LDA a vibration is so flat that the space group, and the directions of any tilts or polarisation, aren't settled."]}, "run_times": ["a search with the learned potential PET-MAD, 2 runs (24 atoms): 91 to 112 s each on 16 vCPUs (AMD EPYC, Intel Xeon).", "PBEsol relaxation in VASP, 6 runs (24 atoms): 217 to 897 s each on 16 vCPUs (AMD EPYC).", "PBEsol forces on displaced atoms in VASP, 16 runs (24 atoms): 568 to 2,038 s each on 16 vCPUs (AMD EPYC, Intel Xeon).", "r²SCAN+rVV10 relaxation in VASP, 4 runs (24 atoms): 762 to 1,322 s each on 16 vCPUs (AMD EPYC).", "PBEsol permittivity and Born charges by perturbation theory in VASP, 3 runs (24 atoms): 1,138 to 1,280 s each on 16 vCPUs (AMD EPYC).", "r²SCAN+rVV10 forces on displaced atoms in VASP, 13 runs (24 atoms): 425 to 1,161 s each on 16 vCPUs (AMD EPYC, Intel Xeon).", "r²SCAN+rVV10 relaxation under constant forces in VASP, 3 runs (24 atoms): 884 to 1,595 s each on 16 vCPUs (AMD EPYC).", "r²SCAN+rVV10 levels on a fine mesh in VASP (24 atoms): 782 s on 16 vCPUs (AMD EPYC).", "PBEsol relaxation under constant forces in VASP (24 atoms): 355 s on 16 vCPUs (AMD EPYC).", "PBEsol levels on a fine mesh in VASP, 3 runs (24 atoms): 280 to 360 s each on 16 vCPUs (AMD EPYC).", "LDA relaxation in VASP, 2 runs (24 atoms): 389 to 746 s each on 16 vCPUs (AMD EPYC).", "LDA forces on displaced atoms in VASP, 8 runs (24 atoms): 307 to 919 s each on 16 vCPUs (AMD EPYC, Intel Xeon).", "LDA permittivity and Born charges by perturbation theory in VASP (24 atoms): 907 s on 16 vCPUs (AMD EPYC).", "LDA relaxation under constant forces in VASP (24 atoms): 461 s on 16 vCPUs (Intel Xeon).", "LDA levels on a fine mesh in VASP (24 atoms): 185 s on 16 vCPUs (AMD EPYC).", "HSE06 single point in VASP, 2 runs (24 atoms): 405 to 707 s each on 32 vCPUs (AMD EPYC, Intel Xeon).", "dielectric-dependent hybrid single point in VASP (24 atoms): 393 s on 32 vCPUs (AMD EPYC)."]}